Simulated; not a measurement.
{"formula": "Sr2MgTeO6", "space_group": "C2/m", "property": "Bader charges", "method": {"name": "r²SCAN, with Bader's analysis of the density", "program": "our DFT code", "known_error": "In our tests on over 100 crystals, our DFT code's and VASP's mean charges of an element differed by 0.01 e in the median, and by about 0.3 e at most, in perchlorates, where our DFT code's match a calculation with all the electrons."}, "notes": ["A Bader charge is not an oxidation state: in a salt it's usually smaller, and in an alloy it also counts how the atoms share the space.", "Our own script averages the atoms' charges, and gives any maximum of the density on a bond between two like atoms of a non-metal or metalloid to those atoms.", "The values leave out spin–orbit coupling.", "The remaining notes are on the crystal's structure and ground state.", "The gap in r²SCAN is typically 20 to 30% too narrow, by our tests."], "structure": {"cell": {"a": 9.693, "b": 5.597, "c": 5.63, "beta": 125.42}, "sites": [["Sr", "4i", 0.2499, 0, 0.7481], ["Mg", "2a", 0, 0, 0], ["Te", "2d", 0, 0.5, 0.5], ["O", "4i", 0.2594, 0, 0.2133], ["O", "8j", 0.024, 0.2584, 0.2842]], "relaxed_in": "r²SCAN", "starting_structure": "a calculated one from the Materials Project"}, "values": {"mean_charges_e": {"Sr": 1.63, "Mg": 1.77, "Te": 3.46, "O": -1.42}, "mean_basin_volumes_Å3": {"Sr": 15.8, "Mg": 4.5, "Te": 8.0, "O": 13.4}}, "ground_state": {"method": "r²SCAN", "program": "our DFT code", "energy_above_hull_meV_per_atom": 0, "magnetic_order": "none"}, "run_times": {"this_property": ["Our DFT code, r²SCAN single point with Bader charges (10 atoms, 300 k-points): 9 s on 4 vCPUs (AMD EPYC)."]}}